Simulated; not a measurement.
{"property": "migration barrier of a dopant or an impurity", "host": "TiO2", "host_structure": "rutile", "guest": "N", "defect": "interstitial N", "charge": 3, "unpaired_electrons": 0, "choice_of_charge": "A rough first look in r²SCAN tried the charges +3, +1, −1 and −3. This one was taken as the lowest of those over part of the gap. It needn't be the stable one at a given Fermi level.", "definition": "The highest point of the lowest path that was found on which the guest can travel without end in at least one direction, counted from the defect's lowest form (a form is a relaxed local minimum), at a fixed charge and spin. As for diffusion in equilibrium, the path needn't pass through that form, though a guest that starts there has to get out of it first. The guest may take a host atom's site while that atom stays beside it (within 3.3 Å for the lowest form, unless the path has a lower one, and about 4.5 Å on the way, or 0.3 Å more in the larger cell). It leaves out the energy to form the defect, and any trapping at others.", "method": "Plane-wave PAW DFT in our DFT code, on the host's r²SCAN lattice, with the supercell fixed and all atoms free. Forms were relaxed from many starts and joined by climbing-image elastic bands, in r²SCAN at 420 eV, in 72 sites with one mean-value k-point. The search then went on from its low forms and hops in 270 sites with one mean-value k-point. In all it took 116 relaxations and 126 bands in r²SCAN. r²SCAN's barrier is from single points on the deciding structures, at 520 eV with 2×2×2 k-points. HSE06's adds to each of those the change from r²SCAN to HSE06 in the 72-site cell, where both relaxed the forms and the bands. HSE06 had no search of its own. The barrier has no spin polarisation. Single points at 420 eV, with the searches' k-points, then tested the lowest form and the highest saddle against r²SCAN's triplet and, if that lay under 2.5 eV above, against a start with opposite spins. Warnings about magnetism can come from those. A charged cell has a uniform background, and no correction, which would nearly cancel in a barrier. There is no zero-point, thermal, spin–orbit or added dispersion term.", "known_errors": "Against measured barriers of interstitials, r²SCAN missed 13 in covalent semiconductors, mostly silicon, by 0.11 eV on average (at worst 0.75 too low); 5 of H, Li and He in TiO₂, SnO₂ and In₂O₃ by 0.42 eV on average (at worst 1.15 too low); and 10 loosely measured ones, most in nitrides, by 0.43 eV on average (at worst 1.15 too low). HSE06 did about as well. None was of a halogen or in HfO₂, ZrO₂ or Al₂O₃, and a measured barrier can include trapping or be along a harder direction. The search can miss a lower form or path. A second one, with other random starts and twice the effort, moved 3 of 97 barriers by over 0.1 eV. VASP, on the same structures, came within 0.02 eV of 18 r²SCAN barriers of closed-shell defects in hosts with a gap, on average, and 0.11 at worst.", "migration_barrier_eV": {"r2SCAN": 1.05, "HSE06": 1.23}, "r2SCAN_barrier_is_for_travel": "in all three dimensions", "directions": {"about": "These are r²SCAN's as relaxed, and those by extent count from form A. Directions and planes are in the conventional cell, and stand for their equivalents, which together may span more dimensions than one path does. All but the lowest had a lighter search, and so are upper bounds.", "r2SCAN_barriers_by_extent_of_travel_eV": {"in all three dimensions": 1.05}}, "path": {"about": "Structures and energies here are r²SCAN's as relaxed, before the final single points, and energies count from form A. A letter stands for all of a form's copies by symmetry, and a hop may be taken either way. Up to five of the lowest forms are listed, with those on the path. Other atoms than those named may lie well off their sites.", "forms": {"A": {"r2SCAN_energy_eV": 0.0, "is": "N 0.7 Å from a site of Ti, with a displaced Ti atom 2.2 Å from it. Nearest to the guest are 2 O at 1.25 Å."}, "B": {"r2SCAN_energy_eV": 0.17, "is": "N 0.8 Å from a site of Ti, with a displaced Ti atom 2.3 Å from it. Nearest to the guest are 2 O at 1.25 to 1.26 Å."}, "C": {"r2SCAN_energy_eV": 0.61, "is": "N 0.7 Å from a site of Ti, with a displaced Ti atom 2.2 Å from it. Nearest to the guest are 3 O at 1.40 to 1.41 Å."}, "D": {"r2SCAN_energy_eV": 0.7, "is": "N between the sites. Nearest to the guest are 2 O at 1.25 to 1.27 Å."}, "E": {"r2SCAN_energy_eV": 0.72, "is": "N between the sites. Nearest to the guest are 2 O at 1.27 to 1.29 Å."}, "F": {"r2SCAN_energy_eV": 0.8, "is": "N between the sites. Nearest to the guest are 2 O at 1.27 to 1.29 Å."}, "G": {"r2SCAN_energy_eV": 0.92, "is": "N between the sites. Nearest to the guest are 3 O at 1.39 to 1.43 Å."}}, "hops": [{"hop": 1, "between": ["B", "A"], "largest_moves": "N by 0.8 Å", "r2SCAN_energies_along_it_eV": [0.17, 0.69, 0.63, 0.2, 0.0]}, {"hop": 2, "between": ["D", "B"], "largest_moves": "N by 1.0 Å", "r2SCAN_energies_along_it_eV": [0.7, 0.77, 0.54, 0.44, 0.37, 0.17]}, {"hop": 3, "between": ["D", "E"], "largest_moves": "Ti by 0.6 Å, O by 0.5 Å and N by 0.4 Å", "r2SCAN_energies_along_it_eV": [0.7, 0.74, 0.75, 0.73, 0.71]}, {"hop": 4, "between": ["E", "F"], "largest_moves": "N by 0.6 Å", "r2SCAN_energies_along_it_eV": [0.72, 0.8, 0.83, 0.81, 0.8]}, {"hop": 5, "between": ["G", "F"], "largest_moves": "O by 0.5 Å and N by 0.4 Å", "r2SCAN_energies_along_it_eV": [0.92, 1.0, 0.9, 0.82, 0.8]}, {"hop": 6, "between": ["D", "G"], "largest_moves": "Ti by 0.7 Å, O by 0.7 Å and N by 0.5 Å", "r2SCAN_energies_along_it_eV": [0.7, 0.75, 0.72, 1.05, 0.92], "is_the_highest": true}], "a_sequence_of_hops_that_repeats": [1, 2, 3, 4, 5, 6, 2, 1], "at_the_highest_saddle": "Nearest to the guest are 2 O at 1.36 to 1.37 Å and 1 O at 1.66 Å."}, "r2SCAN_as_relaxed_by_sites_in_the_supercell_eV": {"72": 1.14, "270": 1.05, "72, for the larger cell's form and saddle": 1.14}, "structures": {"about": "The cells are the host's r²SCAN ones. The atoms are those within 4.5 Å of the guest, in Å from it, as r²SCAN relaxed them. The saddle needn't lie beside the lowest form.", "space_group": "P4_2/mnm (136)", "conventional_cell_ang": [[4.597, 0.0, 0.0], [0.0, 4.597, 0.0], [0.0, 0.0, 2.953]], "supercell_ang": [[13.791, 0.0, 0.0], [0.0, 13.791, 0.0], [0.0, 0.0, 14.767]], "lowest_form": ["N 0.00 0.00 0.00", "O -0.49 0.38 -1.09", "O -0.49 0.38 1.09", "O 1.93 1.12 0.00", "Ti 2.14 -0.67 0.00", "O -0.97 -2.05 0.00", "O 1.52 -1.44 1.55", "O 1.52 -1.44 -1.55", "O -0.98 2.73 0.00", "O -2.83 0.96 0.00", "Ti -2.00 1.93 1.46", "Ti -2.00 1.93 -1.46", "Ti 0.57 -0.61 3.03", "Ti 0.58 -0.61 -3.03", "O 1.82 0.93 2.91", "O 1.82 0.93 -2.91", "O -0.91 -1.88 2.92", "O -0.91 -1.88 -2.92", "Ti -1.79 -2.79 -1.44", "Ti -1.79 -2.79 1.44", "Ti 2.85 2.00 -1.52", "Ti 2.85 2.00 1.52", "O 1.39 3.24 1.47", "O -3.24 -1.41 1.46", "O 1.39 3.24 -1.47", "O -3.24 -1.41 -1.46", "O -0.92 2.64 2.91", "O -0.92 2.64 -2.91", "O 3.58 -1.93 0.00", "O -2.70 0.87 2.91", "O -2.70 0.87 -2.92", "Ti 0.42 4.12 0.00", "Ti -4.17 -0.50 0.00", "O 1.87 -3.77 0.00", "O 4.02 0.30 1.42", "O 4.02 0.30 -1.42", "Ti 2.77 -3.07 1.54", "Ti 2.77 -3.07 -1.55", "O -0.41 0.36 4.40", "O -0.41 0.36 -4.40"], "highest_saddle": ["N 0.00 0.00 0.00", "O 0.51 -0.96 -0.82", "O 1.04 0.82 0.37", "O -0.98 1.07 -0.81", "O -1.97 -1.11 0.62", "Ti -0.47 -2.40 0.71", "O 0.58 -1.42 2.05", "Ti 2.41 -0.04 -1.01", "Ti -0.36 2.53 0.62", "O -1.19 1.36 2.02", "O 1.23 0.93 -2.40", "Ti -2.78 -0.10 -0.89", "Ti 2.11 -0.13 2.15", "O 2.90 -0.93 0.57", "O -1.77 -0.96 -2.38", "Ti -0.13 2.25 -2.44", "Ti -2.64 -0.02 2.04", "O 0.55 3.19 -0.91", "Ti -0.47 -2.37 -2.49", "O -1.16 -3.19 -0.90", "O -3.49 0.92 0.56", "O 1.10 0.85 3.50", "O 0.60 3.16 2.05", "O 3.47 1.41 -0.91", "O 1.07 -3.66 0.56", "O 2.91 -0.98 -2.47", "O -1.72 -0.92 3.52", "O -1.21 -3.25 2.10", "O -1.75 3.68 0.56", "O 0.55 -1.39 -3.84", "O 3.35 1.38 2.01", "Ti -0.34 2.18 3.52", "O -1.17 1.35 -3.83", "Ti -0.26 -2.26 3.58", "O -3.48 0.91 -2.36", "Ti 1.93 -0.03 -3.91", "O -4.10 -1.41 -0.92", "O 1.09 -3.64 -2.36"]}, "warnings_in_any_run_including_those_set_aside": {"cutoff_below_recommended": "The cutoff of 420 eV is below the recommended 500 eV.", "neb_end_point": "The last end point is at least 0.339 eV higher than another geometry on the same side of the energy maximum, so the barrier from this end point is underestimated.", "barrier_in_doubt": "The path is highest at an end point, so it has no barrier, to the accuracy of force_tolerance.", "lost_moment": "An atom or the cell lost its initial magnetic moment.", "no_starting_moments": "The calculation may have missed a lower-energy magnetic state."}, "run_times": ["a first look at one charge, with several r²SCAN relaxations side by side, in our DFT code (73 atoms): 231 s on 16 vCPUs (AMD EPYC).", "a stretch of the search, which is many r²SCAN relaxations and elastic bands, in our DFT code, 8 runs (73 to 271 atoms): 1,816 to 9,576 s each on 16 vCPUs (AMD EPYC).", "r²SCAN single point, in our DFT code, 2 runs (73 atoms): 13 s each on 16 vCPUs (AMD EPYC).", "r²SCAN single point, at the higher cutoff and on the finer mesh, in our DFT code, 4 runs (271 atoms): 308 to 347 s each on 16 vCPUs (AMD EPYC).", "relaxations in r²SCAN and then in HSE06, in our DFT code, 2 runs (73 atoms): 69 to 100 s each on 16 vCPUs (AMD EPYC).", "elastic bands in r²SCAN and then in HSE06, with their ends' relaxations, in our DFT code, 2 runs (73 atoms): 322 to 380 s each on 16 vCPUs (AMD EPYC).", "HSE06 single point, in our DFT code (73 atoms): 40 s on 16 vCPUs (AMD EPYC).", "r²SCAN single points that test a closed shell against spin-polarised states, in our DFT code (271 atoms): 807 s on 16 vCPUs (AMD EPYC).", "r²SCAN and HSE06 single points that test a closed shell against spin-polarised states, in our DFT code, 2 runs (73 atoms): 144 to 148 s each on 16 vCPUs (AMD EPYC)."]}